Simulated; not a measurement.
{"material": "amorphous Pr₀.₆La₀.₄O₁.₀₉N₀.₂₇ on 4H-SiC", "family": "amorphous insulators on GaN and silicon carbide", "design": {"channel": "4H-SiC", "host": "Pr", "guest": "La", "share": 0.4, "nitrogen": 0.2}, "what": "one cell of amorphous Pr₀.₆La₀.₄O₁.₀₉N₀.₂₇", "formula": "La15Pr23N10O42", "method": "Quenched from the melt with the learned potential PET-MAD, which also gave the vibrations, and relaxed with its cell in r²SCAN (our DFT code). The gap with vibrations is from one snapshot, so its difference from the gap at rest is noisy. A gap is at Γ. It passes over one filled level for every 20 anions, and up to as many empty ones that are spread over fewer than ten atoms. The optical permittivity is from r²SCAN in VASP.", "check_against_measurements": {"summary": "Barriers for holes were compared with 18 photoemission values from three groups, mostly of simple oxides on GaN. A change of insulator within one group's values was 0.63 eV off, against 1.03 eV for predicting no change, but among the metal oxides alone it was hardly better than predicting no change. Barriers for electrons failed the same check (1.6 eV off, no better than no change), and oxynitrides, the interface's own dipole and the other properties are unchecked.", "properties": {"barrier for holes": {"bar": "missed, with an error in a change of 0.63 eV, where 0.5 was allowed and predicting no change gives 1.03", "least_change_taken_as_resolved": "0.65 eV"}}, "failed": {"barrier for electrons": "an error in a change of 1.63 eV, against a bar of 0.50 and 1.60 for predicting no change"}}, "known_limit": "Against 12 measured cases on GaN and SiC, ten of this method's conduction edges were within about 0.8 eV, as often high as low. MgO's was about 3 eV too low, and that of an oxide of Al and Ti 1.5 eV too high. So a change in the barrier for electrons between insulators was no better than predicting none. Where our DFT code holds a lanthanide's 4f shell in the core, it uses pslibrary's PAW files with an added f projector. That projector was set by agreement with VASP, so a repeat in VASP isn't wholly independent.", "caveats": ["The learned potential treated Pr as La. DFT has Pr with its 4f shell in the core, so the edges leave out any 4f levels.", "By our own rule, a cell is partly crystallised if its cations' strongest Bragg peak is over half a perfect crystal's. Glassy ones have 0.15 to 0.4 of it, and some lie between.", "The hybrid's gaps of these glasses can miss those of real films by about 2 eV either way. Silica's is 9.9 eV against a measured 8.9 (Afanas'ev and Stesmans, 2000), and MgO's barriers on GaN are 2.3 eV for holes and 0.1 for electrons, against a measured 1.2 and 2.8 (Supardan and colleagues, 2019)."], "quench_ps": 13.8, "partly_crystallised": false, "density_g_cm3": 6.218, "optical_permittivity_zz": 4.936, "gap_ev": {"r2scan": 2.343, "hse06": 3.076, "dielectric_dependent_pbe0": 3.462, "dielectric_dependent_pbe0_with_vibrations": 3.338}, "cations": {"La": {"anions_around": 5.8, "median_bond_angstrom": 2.487}, "Pr": {"anions_around": 6.0, "median_bond_angstrom": 2.45}}, "largest_force_left_ev_angstrom": 0.031, "structure_from_learned_potential": {"lattice_angstrom": [[11.811, 0.0, 0.0], [0.0, 11.811, 0.0], [0.0, 0.0, 11.811]], "sites_fractional": [["La", 0.5764, 0.4508, 0.0947], ["O", 0.8071, 0.4512, 0.6525], ["O", 0.0378, 0.7874, 0.3486], ["La", 0.2344, 0.7676, 0.2732], ["Pr", 0.0359, 0.9787, 0.3078], ["N", 0.3094, 0.7969, 0.878], ["La", 0.5464, 0.1351, 0.176], ["O", 0.6917, 0.4767, 0.933], ["O", 0.8826, 0.7575, 0.6134], ["N", 0.6424, 0.8686, 0.4153], ["O", 0.4183, 0.543, 0.3248], ["La", 0.2619, 0.4794, 0.1987], ["Pr", 0.9416, 0.4812, 0.0209], ["O", 0.8087, 0.3619, 0.1472], ["Pr", 0.7728, 0.6076, 0.5535], ["Pr", 0.3644, 0.2531, 0.9569], ["N", 0.4701, 0.9328, 0.6609], ["Pr", 0.7211, 0.6878, 0.9147], ["La", 0.2851, 0.9848, 0.7541], ["O", 0.5782, 0.3197, 0.2522], ["O", 0.3843, 0.4486, 0.0322], ["Pr", 0.8982, 0.9414, 0.7141], ["O", 0.3433, 0.1837, 0.1544], ["O", 0.5913, 0.6537, 0.1031], ["O", 0.6827, 0.2311, 0.4817], ["O", 0.4557, 0.9882, 0.0481], ["N", 0.0626, 0.4283, 0.1778], ["La", 0.0629, 0.7655, 0.9602], ["Pr", 0.4503, 0.734, 0.7418], ["Pr", 0.5621, 0.0151, 0.8857], ["Pr", 0.2654, 0.5541, 0.8959], ["Pr", 0.6124, 0.4436, 0.7451], ["N", 0.6745, 0.2463, 0.763], ["O", 0.6436, 0.5164, 0.4241], ["Pr", 0.0754, 0.1204, 0.563], ["O", 0.8934, 0.5301, 0.4049], ["O", 0.4833, 0.7132, 0.5183], ["La", 0.4215, 0.9115, 0.4439], ["La", 0.8714, 0.9876, 0.053], ["Pr", 0.4395, 0.7758, 0.0488], ["O", 0.1148, 0.5793, 0.5785], ["O", 0.9383, 0.993, 0.4855], ["N", 0.0698, 0.5823, 0.8879], ["La", 0.7627, 0.3727, 0.3485], ["O", 0.0994, 0.1784, 0.3492], ["O", 0.9243, 0.6704, 0.077], ["O", 0.4278, 0.8035, 0.256], ["O", 0.5753, 0.816, 0.9016], ["Pr", 0.9824, 0.6205, 0.2636], ["Pr", 0.2871, 0.3214, 0.6569], ["Pr", 0.5697, 0.6886, 0.3265], ["O", 0.4264, 0.1402, 0.8024], ["O", 0.2756, 0.13, 0.5841], ["O", 0.2315, 0.3554, 0.8477], ["O", 0.2616, 0.7791, 0.4752], ["O", 0.2511, 0.6584, 0.1012], ["La", 0.6449, 0.8394, 0.6054], ["Pr", 0.0612, 0.2173, 0.8634], ["Pr", 0.2568, 0.007, 0.0898], ["Pr", 0.3163, 0.5945, 0.5075], ["Pr", 0.071, 0.773, 0.5465], ["O", 0.0691, 0.9165, 0.105], ["N", 0.0822, 0.3236, 0.6288], ["O", 0.285, 0.3709, 0.4464], ["O", 0.7254, 0.0219, 0.6237], ["O", 0.5558, 0.2601, 0.0199], ["N", 0.6527, 0.6459, 0.7325], ["O", 0.2191, 0.1005, 0.9223], ["O", 0.8834, 0.8512, 0.8977], ["Pr", 0.8297, 0.2512, 0.6337], ["La", 0.2934, 0.163, 0.3556], ["La", 0.0739, 0.4084, 0.4464], ["Pr", 0.9744, 0.2497, 0.2065], ["N", 0.9571, 0.1234, 0.7307], ["O", 0.8584, 0.0587, 0.2407], ["O", 0.1702, 0.5841, 0.34], ["O", 0.1058, 0.9275, 0.6695], ["N", 0.2416, 0.9786, 0.2969], ["O", 0.358, 0.5522, 0.7135], ["La", 0.4943, 0.3795, 0.418], ["La", 0.0059, 0.4899, 0.7228], ["O", 0.9431, 0.1657, 0.0227], ["La", 0.5491, 0.1495, 0.6287], ["O", 0.9243, 0.3611, 0.8636], ["Pr", 0.7549, 0.2601, 0.9462], ["Pr", 0.7537, 0.0399, 0.4178], ["O", 0.9135, 0.2842, 0.4204], ["O", 0.4852, 0.3428, 0.6129], ["O", 0.6996, 0.0699, 0.0142], ["O", 0.4847, 0.1006, 0.3763]]}, "structure_after_r2scan": {"lattice_angstrom": [[12.525, -0.493, -0.127], [-0.493, 11.507, 0.037], [-0.127, 0.037, 11.391]], "sites_fractional": [["La", 0.5659, 0.4646, 0.0966], ["O", 0.7811, 0.4341, 0.6174], ["O", 0.0506, 0.7726, 0.3426], ["La", 0.2309, 0.7689, 0.2541], ["Pr", 0.0473, 0.9653, 0.2967], ["N", 0.3186, 0.7949, 0.8676], ["La", 0.5313, 0.1437, 0.1878], ["O", 0.6895, 0.4815, 0.9377], ["O", 0.9314, 0.7014, 0.6514], ["N", 0.705, 0.8195, 0.4335], ["O", 0.4181, 0.5457, 0.3129], ["La", 0.2614, 0.4734, 0.1886], ["Pr", 0.9483, 0.4683, 0.0116], ["O", 0.8195, 0.3594, 0.1724], ["Pr", 0.7823, 0.6315, 0.5309], ["Pr", 0.359, 0.2642, 0.9598], ["N", 0.4676, 0.9536, 0.6576], ["Pr", 0.7086, 0.6997, 0.9173], ["La", 0.2825, 0.9931, 0.7592], ["O", 0.5821, 0.3281, 0.2582], ["O", 0.3923, 0.4631, 0.024], ["Pr", 0.9076, 0.9132, 0.7099], ["O", 0.3408, 0.2017, 0.1611], ["O", 0.5894, 0.6739, 0.0996], ["O", 0.6933, 0.1862, 0.484], ["O", 0.4409, 0.0022, 0.0417], ["N", 0.0687, 0.4194, 0.164], ["La", 0.0386, 0.7653, 0.9521], ["Pr", 0.442, 0.7465, 0.7388], ["Pr", 0.5531, 0.0508, 0.8781], ["Pr", 0.2539, 0.5684, 0.8894], ["Pr", 0.6349, 0.4446, 0.7326], ["N", 0.6682, 0.215, 0.7802], ["O", 0.6436, 0.5326, 0.4067], ["Pr", 0.0754, 0.1132, 0.5742], ["O", 0.9, 0.5248, 0.416], ["O", 0.4739, 0.7345, 0.5067], ["La", 0.3959, 0.9204, 0.4445], ["La", 0.8414, 0.0014, 0.0389], ["Pr", 0.4447, 0.7897, 0.0443], ["O", 0.1222, 0.5744, 0.5703], ["O", 0.9606, 0.9558, 0.487], ["N", 0.0649, 0.5801, 0.8815], ["La", 0.7623, 0.3621, 0.3777], ["O", 0.0958, 0.1726, 0.3577], ["O", 0.928, 0.6544, 0.0768], ["O", 0.4288, 0.827, 0.2534], ["O", 0.5741, 0.8332, 0.8875], ["Pr", 0.9929, 0.597, 0.2629], ["Pr", 0.2931, 0.3299, 0.6658], ["Pr", 0.5656, 0.7045, 0.3256], ["O", 0.4112, 0.1644, 0.796], ["O", 0.266, 0.1327, 0.5863], ["O", 0.2315, 0.3615, 0.8557], ["O", 0.2587, 0.7842, 0.4792], ["O", 0.2721, 0.6562, 0.0919], ["La", 0.6314, 0.8435, 0.6157], ["Pr", 0.0572, 0.2323, 0.8628], ["Pr", 0.2614, 0.0129, 0.0905], ["Pr", 0.3098, 0.5972, 0.4989], ["Pr", 0.0835, 0.7706, 0.5456], ["O", 0.105, 0.8805, 0.1089], ["N", 0.0895, 0.3163, 0.6391], ["O", 0.2805, 0.3828, 0.4562], ["O", 0.7611, 0.9983, 0.629], ["O", 0.5471, 0.2643, 0.0199], ["N", 0.6666, 0.6567, 0.7174], ["O", 0.2068, 0.11, 0.926], ["O", 0.8629, 0.8435, 0.9038], ["Pr", 0.8202, 0.2205, 0.662], ["La", 0.2807, 0.1775, 0.3637], ["La", 0.0775, 0.3955, 0.4575], ["Pr", 0.9633, 0.2441, 0.2181], ["N", 0.9616, 0.104, 0.7428], ["O", 0.8815, 0.033, 0.2331], ["O", 0.1799, 0.582, 0.3266], ["O", 0.1113, 0.9234, 0.6835], ["N", 0.2415, 0.9852, 0.3034], ["O", 0.3443, 0.5584, 0.7023], ["La", 0.492, 0.3997, 0.4113], ["La", 0.9871, 0.5057, 0.705], ["O", 0.9246, 0.1813, 0.0206], ["La", 0.5345, 0.156, 0.6031], ["O", 0.9028, 0.3547, 0.8392], ["Pr", 0.7422, 0.2745, 0.9666], ["Pr", 0.7925, 0.0122, 0.4224], ["O", 0.9088, 0.2608, 0.4245], ["O", 0.4902, 0.3552, 0.6119], ["O", 0.6832, 0.0809, 0.0394], ["O", 0.4617, 0.1281, 0.3971]]}, "run_times": ["r²SCAN and HSE06 on the channel's crystal in our DFT code (8 atoms): 8 s on 16 vCPUs (Intel Xeon).", "melt, quench and vibrations of the glass with PET-MAD, 6 runs (90 atoms): 618 to 2,422 s each on 4 vCPUs (AMD EPYC, Intel Xeon).", "r²SCAN relaxation of the glass in our DFT code, 6 runs (90 atoms): 426 to 1,039 s each on 16 vCPUs (Intel Xeon).", "levels of the glass in our DFT code, once with HSE06 and twice with dielectric-dependent PBE0, 6 runs (90 atoms): 264 to 1,221 s each on 16 vCPUs (AMD EPYC, Intel Xeon).", "melt and quench of the insulator on the channel with PET-MAD, 10 runs (266 atoms): 526 to 1,478 s each on 16 vCPUs (AMD EPYC, Intel Xeon).", "r²SCAN relaxation of the stack in our DFT code, 10 runs (362 atoms): 321 to 857 s each on 16 vCPUs (AMD EPYC, Intel Xeon)."]}